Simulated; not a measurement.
{"formula": "BaMg3(CO3)4", "space_group": "R32", "property": "point defect", "of": {"defect": "Mg on Ba's site"}, "method": {"name": "HSE06 supercell at one k-point, with the atoms held where r²SCAN left them after a search in PBEsol, and corrected for its size", "program": "VASP 6.6.1, with our DFT code for the band gap and the permittivities, and pydefect 0.10.1 for the correction"}, "notes": ["Charges from +2 to −2 were calculated, in a supercell of 80 atoms whose images lie 9.6 Å apart. There, at one mean-value k-point, away from Γ, VASP relaxed 16 defect structures with PBEsol, and then, with r²SCAN, the best at each charge that the defect held. A relaxation stops, often at its first step in the second functional, once it is predicted to gain under 4 meV more in the first or 8 meV in the second, and that gain is counted. One that runs out of steps may have up to 50 meV left. The size correction (after Kumagai and Oba) uses a static permittivity of 8 to 20 by axis.", "An electron that might trap itself beside it wasn't sought.", "The remaining notes are on the crystal's structure and ground state.", "The gap in r²SCAN is typically 20 to 30% too narrow, by our tests."], "caution": "Some of these results are doubtful; see the notes after them.", "values": {"stable_charges": null, "transition_levels": null}, "structure": {"cell": {"a": 9.638, "c": 8.128}, "sites": [["Ba", "3a", 0, 0, 0], ["Mg", "9d", 0.5488, 0, 0], ["C", "3b", 0, 0, 0.5], ["C", "9e", 0.4496, 0, 0.5], ["O", "9e", 0.5854, 0, 0.5], ["O", "9e", 0.8659, 0, 0.5], ["O", "18f", 0.0121, 0.2164, 0.2007]], "relaxed_in": "r²SCAN", "starting_structure": "a calculated one from the Alexandria database"}, "ground_state": {"method": "r²SCAN", "program": "our DFT code", "energy_above_hull_meV_per_atom": 36, "magnetic_order": "none"}, "notes_on_the_results": {"notes": ["VASP then ran HSE06 on four of the defect's structures and on the perfect cell, with the atoms held. Those are the states that were stable in r²SCAN or might become so, and the hybrid hasn't tested any other charge. The valence-band top is the perfect cell's highest level, moved by r²SCAN's step from its k-point to the true top, and the gap of 6.8 eV is HSE06's by our DFT code.", "Its levels in HSE06 aren't settled, since the study in r²SCAN, with self-interaction taken out, traps a hole on it, and the hybrid binds it less than that study does, and by under 0.6 eV if at all, on a structure from that study.", "Counting from the valence-band top, the study from r²SCAN's energies, in the same gap, has (+1/0) at 1.13 eV; (0/−1) at 5.92 eV; (−1/−2) at 6.18 eV. That study's energy at a charge of +1 isn't plain r²SCAN's, whose self-interaction tends to spread a carrier. The trapped hole's energy is taken from its orbital, as calculated in the same structure without that carrier. Not all of that study's levels are settled.", "These further numbers aren't settled. By HSE06's own states, at +1, 0, −1 and −2, (+1/0) lies 0.14 eV above the valence-band top, (0/−1) lies 0.73 eV below the conduction-band bottom and (−1/−2) lies 0.62 eV below the conduction-band bottom. The energy of so spread a hole depends on the cell. At its one k-point, the perfect crystal's highest filled level lies 0.06 eV below the valence-band top, and the hole gains up to 0.15 eV by exchange with itself."], "on_the_method": {"known_error": "This sort of defect wasn't checked systematically, but donors' levels deeper than 0.1 eV were 0.3 eV from measured ones on average, and anion vacancies' 0.5 eV."}}, "run_times": {"this_property": ["Our DFT code, r²SCAN single point (20 atoms, 54 k-points): 11 s on 4 vCPUs (AMD EPYC).", "Our DFT code, HSE06 single point with band energies (20 atoms, 3×3×3 k-mesh, bands at 4 k-points): 45 s on 16 vCPUs (AMD EPYC).", "Our DFT code, r²SCAN single point with band energies (20 atoms, 100 k-points, bands at 4 k-points): 13 s on 4 vCPUs (AMD EPYC).", "Our DFT code, r²SCAN DFPT Γ-point phonons, permittivity and Born charges with their ground state (20 atoms, 54 k-points, further k-points of its own for the field's response): 33 s on 16 vCPUs (AMD EPYC).", "pydefect, finite-size charge corrections, 22 runs: 2 to 4 s each on 4 vCPUs, summing to 55 s.", "Its runs, timed or not, include those on the perfect crystal, and the semilocal search for the defect's structures."]}}